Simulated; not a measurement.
{"formula": "Ga2O3", "space_group": "R-3c", "property": "point defect", "of": {"defect": "Mg on Ga's site"}, "method": {"name": "r²SCAN supercell at one k-point, searched from several starting structures in PBEsol, corrected for its size, and set against HSE06's band edges, with the energies of the states that are stable or nearly so from a larger supercell of 190 atoms", "program": "VASP 6.6.1, with our DFT code for the band edges and the permittivity, and pydefect 0.10.1 for the correction", "known_error": "Twenty-four acceptors' levels were 0.26 eV from measured ones on average, and mostly too deep, and localised holes were up to 0.8 eV too deep; formation energies were 0.5 eV off for Schottky and Frenkel pairs, nearly all in halides, and a like calculation of neutral oxygen vacancies was 0.8 eV off; those tests had no larger supercell, with which 21 acceptors' error fell from 0.22 to 0.16 eV."}, "notes": ["Charges from +1 to −1 were calculated, in a supercell of 80 atoms whose images lie 10.0 Å apart. There, at one mean-value k-point, away from Γ, VASP relaxed 14 defect structures with PBEsol, and then, with r²SCAN, the best at each charge that the defect held. A relaxation stops, often at its first step in the second functional, once it is predicted to gain under 4 meV more in the first or 8 meV in the second, and that gain is counted. One that runs out of steps may have up to 50 meV left. The size correction (after Kumagai and Oba) uses a static permittivity of 12.3 to 18.0 by axis.", "The remaining notes are on the crystal's structure and ground state.", "The measured crystal that matches it was made under high pressure, and may be only metastable at normal pressure.", "A real form can lie above another if it is made at high pressure or temperature. DFT can also misrank two forms, as r²SCAN puts rutile above anatase, and hcp Co above bcc.", "The gap in r²SCAN is typically 20 to 30% too narrow, by our tests."], "caution": "Some of these results are doubtful; see the notes after them.", "values": {"host_band_gap_eV": 4.62, "stable_charges": [1, 0, -1], "transition_levels": [{"charges": "+1/0", "above_valence_band_eV": null, "below_conduction_band_eV": null}, {"charges": "0/-1", "above_valence_band_eV": 1.02, "below_conduction_band_eV": 3.6, "kind": "hole localised at the defect"}], "formation_energy_with_fermi_level_at_valence_band_top_eV": {"+1": 1.75, "0": 2.21, "-1": 3.23}, "formation_energy_with_fermi_level_in_mid_gap_eV": 0.92, "growth_for_these_energies": {"favours_the_defect": "most", "chemical_potentials_from_elements_at_0_K_eV": {"Mg": -5.3, "Ga": -3.52}, "in_equilibrium_with": ["O₂ gas at 1000 K and 1 bar", "solid MgGa₂O₄ from OQMD"]}, "unpaired_electrons": {"+1": 0, "0": 1, "-1": 0}, "capture_of_a_carrier": {"charge_before": 0, "captures": "electron", "zero_phonon_line_eV": 3.6, "relaxation_energy_eV": 1.18, "mean_phonon_energy_meV": 55, "huang_rhys_factor": 21.4, "classical_barrier_to_nonradiative_capture_eV": 1.23, "emission_peak_if_radiative_eV": 2.42, "emission_width_at_300_K_eV": 0.68}}, "measured": ["Measured on Ga2O3 (β, C2/m): defect level above the valence band 1.05 eV (for Mg, acceptor, peak specific to Mg doping, approximate, PICTS).", "Measured on Ga2O3 (β, C2/m): defect level above the valence band 1.1 eV (single crystal, for Mg, acceptor (0/-), level assumed equal to activation energy, resistivity activation energy)."], "structure": {"cell": {"a": 4.985, "c": 13.441}, "sites": [["Ga", "12c", 0, 0, 0.1446], ["O", "18e", 0.3036, 0, 0.25]], "relaxed_in": "r²SCAN", "starting_structure": "a measured one from the Crystallography Open Database"}, "ground_state": {"method": "r²SCAN", "program": "our DFT code", "energy_above_hull_meV_per_atom": 18, "magnetic_order": "none"}, "notes_on_the_results": {"notes": ["Aligned by the mean electrostatic potential, HSE06's valence-band top lies 0.80 eV below r²SCAN's, and its conduction-band bottom 0.27 eV above r²SCAN's, whose gap is 3.55 eV with the supercell's settings. Unless it is said below, a deep level stays put while those edges move, so its depth changes by that edge's shift.", "With r²SCAN, VASP also relaxed the states that are stable or nearly so in a larger supercell, of 190 atoms whose images lie 13.3 Å apart, and corrected them likewise. That changed their energies by +0.07 eV at +1, −0.01 eV at 0 with the hole trapped and −0.01 eV at −1. The results include those changes, while the structures, the relaxation that follows a capture and any other state's energy are the first cell's. Counting from the valence-band top, the first cell alone gave (+1/0) unsettled at 0.54 eV; (0/−1) at 1.03 eV.", "The level (+1/0) isn't settled, since if the localised hole comes out too deep, it comes out too near the valence band. The crossing (+1/−1) doesn't depend on that, and lies 0.74 eV above the valence-band top. At the level (0/−1) the hole is localised on a single O (one with 3 Ga and 1 Mg neighbours). Its energy is taken from the orbital that it empties, in the distorted cell with that orbital filled, since r²SCAN would spread it out, and moves with the valence-band top from r²SCAN to HSE06.", "At a charge of −1, it has 6 O at 1.99 to 2.12 Å, where Ga had 6 O at 1.93 to 2.07 Å. At a charge of +1, it has 6 O at 1.90 to 2.20 Å, where Ga had 6 O at 1.93 to 2.07 Å, and one O atom has moved 0.9 Å off its site. At a charge of 0 the defect has the localised hole. 71% of its orbital is on one O, with 8% on another O nearby. The first O's 3 bonds to Ga, of 1.89 to 2.03 Å, lengthen by between 0.06 and 0.15 Å, and its bond to Mg, of 2.11 Å, lengthens by 0.24 Å.", "At a charge of 0 the defect can capture an electron from the conduction-band bottom, which frees 3.60 eV. The atoms then move, by 2.2 amu^½ Å in mass-weighted distance, and give 1.18 eV to phonons, so the emission peaks at 2.42 eV. Of that relaxation, 0.35 eV is the correction for the cell's size, mostly for the ions' polarisation beyond it. The motion and its forces are only those within the cell. By the forces that set off that motion, the phonons' mean energy is 55 meV, and so the Huang–Rhys factor is 21. That makes the band 0.60 eV wide at half its height in the cold, and 0.68 eV at 300 K. The two states' parabolas cross 1.2 eV up, which is the classical barrier to capture without light. Any error in HSE06's gap passes into these energies. Stiff modes rule the phonons' mean energy, so the Huang–Rhys factor is a lower bound. In our tests in GaN, this method's emission peaks were 0.15 to 0.9 eV too low.", "By this method a hole also traps itself in the perfect crystal, by 0.56 eV, so no more than the rest of its depth binds it to the defect.", "These numbers aren't settled, and are only for information. Counted from the valence-band top, the runs put the level (+1/0) at 0.46 eV.", "O₂ is taken as no richer than at 1000 K and 1 bar, and all else is at 0 K. With the Fermi level less than 1.39 eV below the conduction-band bottom its energy is below zero, so it would form until it had pushed the Fermi level back.", "The charge 0 is stable by only 0.28 eV, which is within this method's error, so it may not be stable at all. This Mg has no valence electron left to give once the defect's charge is −1, so at +1 the further holes are on the host's atoms, some of which may have formed a new bond. Only the nearest neighbours are listed, so longer bonds may be left out. HSE06 often makes so wide a gap too narrow, by a few tenths of an eV or, in the widest, by over 2 eV, so levels may lie further from one edge or both than is given, and one just inside the true gap may be missed. The edges' error also passes into the formation energies of charged states, and of those with a shallow or localised carrier.", "The remaining notes are on the crystal's structure and ground state.", "The crystal lies 18 meV per atom above another structure of this formula, a measured one (COD 2004987) in space group C2/m."]}, "run_times": {"this_property": ["Our DFT code, r²SCAN single point (10 atoms, 98 k-points): 4 s on 4 vCPUs (AMD EPYC).", "Our DFT code, HSE06 single point with band energies (10 atoms, 4×4×4 k-mesh, bands at 1 k-point): 14 s on 16 vCPUs (AMD EPYC).", "Our DFT code, r²SCAN single point with band energies (10 atoms, 6×6×6 k-mesh, bands at 4 k-points): 6 s on 4 vCPUs (AMD EPYC).", "Our DFT code, r²SCAN DFPT Γ-point phonons, permittivity and Born charges with their ground state (10 atoms, 98 k-points, 98-point k-mesh for the density and further k-points of its own for the field's response): 11 s on 16 vCPUs (AMD EPYC).", "pydefect, finite-size charge corrections, 20 runs: 2 to 3 s each on 4 vCPUs (AMD EPYC), summing to 48 s.", "Its runs, timed or not, include those on the perfect crystal, and any on an element, but not those behind its hull of competing phases."]}}